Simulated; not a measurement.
{"formula": "AgZn2AlS4", "space_group": "I-42m", "property": "point defect", "of": {"defect": "In on Zn's site"}, "method": {"name": "DD-RSH-CAM supercell at one k-point, with the atoms held where r²SCAN left them after a search in PBEsol, and corrected for its size", "program": "VASP 6.6.1, with our DFT code for the band gap and the permittivities, and pydefect 0.10.1 for the correction", "known_error": "Seventeen donors' levels were 0.19 eV from measured ones on average, but the six deeper than 0.1 eV were 0.4 off and the worst 1.7."}, "notes": ["Charges from +1 to −1 were calculated, in a supercell of 48 atoms whose images lie 10.2 Å apart. There, at one mean-value k-point, away from Γ, VASP relaxed seven defect structures with PBEsol, and then, with r²SCAN, the best at each charge that the defect held. A relaxation stops, often at its first step in the second functional, once it is predicted to gain under 4 meV more in the first or 8 meV in the second, and that gain is counted. One that runs out of steps may have up to 50 meV left. The size correction (after Kumagai and Oba) uses a static permittivity of 8.1 to 8.3 by axis.", "VASP then ran DD-RSH-CAM on four of the defect's structures and on the perfect cell, with the atoms held. Those are the states that were stable in r²SCAN or might become so, and the hybrid hasn't tested any other charge. The valence-band top is the perfect cell's highest level, moved by r²SCAN's step from its k-point to the true top, and the gap of 3.8 eV is DD-RSH-CAM's by our DFT code. DD-RSH-CAM's share of exact exchange falls from 100% at short range to 18% at long range, which is the inverse of the crystal's electronic permittivity, and is half way between at 0.4 Å.", "Only the nearest neighbours are listed, so longer bonds may be left out.", "The remaining notes are on the crystal's structure and ground state.", "r²SCAN puts Cu's and Ag's filled d levels too high, so such a compound's gap is typically 0.6 to 1.1 eV too narrow, and can close."], "caution": "Some of these results are doubtful; see the notes after them.", "structure": {"cell": {"a": 5.538, "c": 10.63}, "sites": [["Ag", "2a", 0, 0, 0], ["Zn", "4d", 0, 0.5, 0.25], ["Al", "2b", 0, 0, 0.5], ["S", "8i", 0.2292, 0.2292, 0.3711]], "relaxed_in": "r²SCAN", "starting_structure": "a calculated one from the Alexandria database"}, "values": {"host_band_gap_eV": 3.8, "stable_charges": [1, 0, -1], "further_charges_may_be_stable": true, "transition_levels": [{"charges": "+1/0", "above_valence_band_eV": 3.33, "below_conduction_band_eV": 0.48}, {"charges": "0/-1", "above_valence_band_eV": 3.45, "below_conduction_band_eV": 0.36}]}, "ground_state": {"method": "r²SCAN", "program": "our DFT code", "energy_above_hull_meV_per_atom": 13, "magnetic_order": "none"}, "notes_on_the_results": {"notes": ["As the Fermi level rises through the gap, the defect's charge goes from +1 to 0, then −1. (+1/0) lies 3.33 eV above the valence-band top and 0.48 eV below the conduction-band bottom. (0/−1) lies 3.45 eV above the valence-band top and 0.36 eV below the conduction-band bottom.", "Counting from the valence-band top, the study from r²SCAN's energies, in HSE06's gap of 3.1 eV, has (+1/0) at 2.32 eV. That puts (+1/0) 0.77 eV below HSE06's conduction-band bottom. That study's energy at a charge of 0 isn't plain r²SCAN's, whose self-interaction tends to spread a carrier. The trapped electron's energy is taken from its orbital, as calculated in the same structure without that carrier. Not all of that study's levels are settled.", "At a charge of +1, it has 4 S at 2.48 Å, where Zn had 4 S at 2.35 Å. At a charge of 0, with one unpaired electron and 44% of the atoms' spin on one In, it has 4 S at 2.64 Å, where Zn had 4 S at 2.35 Å. At a charge of −1, it has 4 S at 2.76 to 2.89 Å and 1 Ag at 3.26 Å, where Zn had 4 S at 2.35 Å, and lies 0.6 Å off the site, and one S atom has moved 0.8 Å away from the defect's site.", "With self-interaction taken out, the study in r²SCAN traps an electron 0.77 eV from the conduction-band bottom, at a charge of 0. Methods can differ by half an eV or more on such a carrier, even on one structure.", "No starting structure put a second electron into the first one's distortion, so a state with two may lie lower than any here, which would deepen its level or add one.", "The charge 0 is stable by only 0.06 eV, which is within this method's error, so it may not be stable at all."]}, "run_times": {"this_property": ["Our DFT code, r²SCAN DFPT permittivity and Born charges with their ground state (8 atoms, 5×5×5 k-mesh, further k-points of its own for the field's response): 10 s on 16 vCPUs (AMD EPYC).", "Our DFT code, RPA@r²SCAN dielectric matrix at one q-point with its ground state (8 atoms, 4 k-points, 680 empty bands, 150 eV screening cutoff): 9 s on 16 vCPUs (AMD EPYC).", "Our DFT code, DD-RSH-CAM single point (8 atoms, 75 k-points): 31 s on 16 vCPUs (Intel Xeon).", "Our DFT code, DD-RSH-CAM's screened stand-in single point with band energies (8 atoms, 75 k-points, bands at 3 k-points): 44 s on 16 vCPUs (AMD EPYC).", "Our DFT code, r²SCAN single point (8 atoms, 75 k-points): 6 s on 4 vCPUs (AMD EPYC).", "Our DFT code, HSE06 single point with band energies (8 atoms, 75 k-points, bands at 3 k-points): 30 s on 16 vCPUs (AMD EPYC).", "Our DFT code, r²SCAN single point with band energies (8 atoms, 147 k-points, bands at 4 k-points): 8 s on 4 vCPUs (AMD EPYC).", "Our DFT code, r²SCAN DFPT Γ-point phonons, permittivity and Born charges with their ground state (8 atoms, 5×5×5 k-mesh, further k-points of its own for the field's response): 22 s on 16 vCPUs (AMD EPYC).", "pydefect, finite-size charge corrections, 13 runs: 2 to 4 s each on 4 vCPUs (AMD EPYC), summing to 38 s.", "Its runs, timed or not, include those on the perfect crystal, and the semilocal search for the defect's structures."]}}